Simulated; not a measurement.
{"formula": "Zr6PdSb2", "space_group": "P-62m", "property": "Bader charges", "method": {"name": "r²SCAN, with Bader's analysis of the density", "program": "our DFT code", "known_error": "In our tests on over 100 crystals, our DFT code's and VASP's mean charges of an element differed by 0.01 e in the median, and by about 0.3 e at most, in perchlorates, where our DFT code's match a calculation with all the electrons."}, "notes": ["Sites are numbered by element in the order of the structure's list, and are given only where an element's atoms differ by 0.05 e or more.", "A Bader charge is not an oxidation state: in a salt it's usually smaller, and in an alloy it also counts how the atoms share the space.", "Our own script averages the atoms' charges, and gives any maximum of the density on a bond between two like atoms of a non-metal or metalloid to those atoms.", "Electrons between the atoms, as in an electride, count as an atom's unless the density has a maximum there.", "The values leave out spin–orbit coupling."], "structure": {"cell": {"a": 7.852, "c": 3.705}, "sites": [["Zr", "3f", 0.4064, 0, 0], ["Zr", "3g", 0.7497, 0, 0.5], ["Pd", "1a", 0, 0, 0], ["Sb", "2d", "1/3", "2/3", 0.5]], "relaxed_in": "r²SCAN", "starting_structure": "a calculated one from the Open Quantum Materials Database"}, "values": {"mean_charges_e": {"Zr": 1.01, "Pd": -2.34, "Sb": -1.86}, "charges_of_unlike_sites_e": {"Zr1": 0.94, "Zr2": 1.08}, "mean_basin_volumes_Å3": {"Zr": 18.3, "Pd": 26.3, "Sb": 31.0}}, "ground_state": {"method": "r²SCAN", "program": "our DFT code", "energy_above_hull_meV_per_atom": 0, "magnetic_order": "none"}, "run_times": {"this_property": ["Our DFT code, r²SCAN single point with Bader charges (9 atoms, 637 k-points): 32 s on 4 vCPUs (AMD EPYC)."]}}